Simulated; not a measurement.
{"property": "capture of carriers at a defect's level", "host": "4H-SiC", "formula": "SiC", "space_group": "P6_3mc", "defect": "Sc on a site of Si next to an interstitial C", "symbol": "Sc_Si–C_i", "level": "(+1/0)", "lies_on": "the quasi-cubic site of Si", "series": ["Capture at the levels of Sc_Si–C_i in 4H-SiC", "Capture at the (+1/0) level of Sc_Si in 4H-SiC, alone and with a neighbouring defect", "Capture at the (+1/0) level of C_i in 4H-SiC, alone and with a neighbouring defect"], "method": "Every value is calculated by DFT, and not measured, in our plane-wave PAW DFT code. Each is under its method's name: the screened hybrid HSE06; DD-r²SCAN, which is r²SCAN with a share of 1/ε∞ = 0.151 of unscreened exact exchange; the middle-range hybrid HISS; or plain r²SCAN, whose gap is too narrow. The cell has 160 sites, on r²SCAN's lattice, with a shifted 2×2×2 k-mesh and smooth cutoffs centred on 390 eV (HSE06, DD-r²SCAN, HISS and r²SCAN). Each charge's start came from a search of many sites, shapes and spins in r²SCAN and HSE06, on an earlier build. HSE06 relaxed those starts. To find two states that a downhill path joins, one charge's structure is then given the other charge and relaxed. Each method relaxed both states at those spins, and followed each along the line through the minima, with closed shells kept unpolarised. Lower electronic states were searched for at both minima's structures, and not at the other points. The points take a looser SCF tolerance than the default, which moved a test's energy by under 0.2 meV. Where the carrier leaves its orbital on the defect, the difference of the two curves is extended as a straight line. Levels have Kumagai and Oba's correction (Phys. Rev. B 89, 195205), and count from that method's own band edges. The ions beyond the cell are added, as a second vibration that a point charge displaces, to the relaxation energies, Huang–Rhys factors, light, barriers and cross-sections. Cross-sections follow Alkauskas, Yan and Van de Walle (Phys. Rev. B 90, 075202), on each method's anharmonic curves. All take HSE06's electron–phonon coupling with the bands within 26 meV of the edge, uncorrected for the cell's charge, and a point charge's Sommerfeld factor at HSE06's harmonic mean mass. That analysis is by our own code. There is no spin–orbit coupling, dispersion term, vibrational entropy or narrowing of the gap by vibrations.", "lab_check": {"result": "This kind missed most of the marks that were set before it was compared with measurements. Only its levels passed. The figures are HSE06's, mostly for Si, Ge and GaN, and no gate oxide or silicon nitride was checked.", "levels": "Passed in HSE06 and DD-r²SCAN, and missed in the other two. 55 of 57 were found, and missed by 0.13 eV on average (10% of the gap), and by up to 0.67. DD-r²SCAN's missed by 0.13, HISS's by 0.18 and r²SCAN's by 0.28. Differences within a host missed by 0.14 eV, which is 90% of their mean size, though those over 0.2 eV had the right sign in 93% of pairs. The only three in oxides (Ga₂O₃ and ZnO) were all about 0.4 eV too shallow (34 to 71% of their depth). HSE06's gaps of GaN and AlN are 8% too narrow, and the other hybrids' 5 to 16% too wide. Oxides' gaps may be further off.", "relaxation_energies": "Missed. 20 were too large by 0.17 eV on average (53% of the measured mean), as an offset and not a factor, and the other hybrids' were larger still. In GaN about 0.07 eV of that comes from how the measured ones are defined. Changes within a host were good to 28%, and those over 0.1 eV had the right sign in 96% of pairs. Ten phonon energies were 37% too low, largely as they leave out the ions beyond the cell.", "light": "Missed. All 16 energies were too low, by 0.45 eV on average (17%; DD-r²SCAN's missed by 12% and HISS's by 11%) and by up to 1.3 in ZnO, though changes over 0.2 eV within a host all had the right sign. Ten widths in GaN were within 11% on average, but their order was unreliable.", "cross_sections": "Missed badly. 30 of 44 got a value. The 16 that release under three times their relaxation energy were off by a median factor of 10, and by up to 10⁵. The other 14 were off by a median factor of about 6,000, and by up to 10¹⁰ or more, nearly all too low, as were all 7 at attractive centres.", "barriers": "Missed. The cross-sections' own had a value for only 11, which missed by 0.02 eV on average, or as much as their size. Of the 16 classical barriers on the curves, 8 were under 0.1 eV, and the rest were 0.12 to 2.3 eV. So a high barrier or a small cross-section here doesn't show that the real capture is slow."}, "known_error": "A random sample, of 69 levels of 25 defects, was repeated in HSE06 in a cell about twice as large, at one k-point. In gaps over 2 eV the levels moved by 0.3% of the gap on average, the relaxation energies by 1.5% of their mean and the barriers by 5% of theirs. In narrower gaps those were 1.3%, 7% and 27%, the last mostly in a few cases. Cross-sections typically moved under twofold, but at worst by over 10⁵ (in Ge). By the later, fuller set of those repeats, about one in nine distances between the minima, and one in seven Huang–Rhys factors, moved by 10% or more. Searching 26 crossings in all coordinates changed their barriers by about 20% of their mean, and lowered 5 by over 0.1 eV. In a small cell, VASP's HSE06 repeated 172 sums of the two relaxation energies to 0.3% of their mean in the wider gaps, and to 0.5% in the narrower. In one more it ended in another electronic state, and was 55% higher. A barrier that rests on an extended curve is rough. Searching 61 defects again, with three times the random moves, found a lower state at 7 of their 183 stable charges (4%).", "definitions": "Q is the mass-weighted distance along the straight line from the higher charge's minimum (x = 0) to the lower's (x = 1). A charge's relaxation energy is its energy at the other's structure above its own minimum. Its phonon energy is from the cell's curvature along Q about that minimum, and its Huang–Rhys factor counts the phonons in its relaxation. A barrier on the curves is the least classical energy at which the two states meet, with the carrier at its band's edge. Tunnelling or a crossing off the line can make a real activation energy far lower, and a repulsive centre's field adds to it. Marcus's is (released − λ)²/4λ, for the mean relaxation energy λ, where the two are within twofold. A capture is inverted if it releases more than the final charge's relaxation energy. Light's energies are vertical ones, between the level and that band's edge. They're given where they lie in the gap and both charges keep the carrier on the defect, and don't show that it glows. A width is at half height, for a Gaussian. It takes one vibration along the line for all those in the cell, and so is narrower than they would give wherever soft and stiff ones both take part. A cross-section is for direct capture by many phonons alone, into one final structure, and is the coefficient over √(3kT/m), with the density-of-states mass. It leaves out capture through excited or hydrogen-like states, other vibrations, Auger capture and light, so a real one can be far larger. The carrier is taken to be in its band, though many oxides trap holes by themselves. A host's atom between the sites, with an empty site beside it, has sometimes just swung aside by about 1 Å, with its bonds whole. A small v is a vacancy.", "notes_with_values_in_HSE06_unless_they_name_another_method": ["Some of these results are doubtful; see the notes after them."], "band_gap_eV": {"HSE06": 3.14, "DD-r²SCAN": 3.5, "HISS": 3.68, "r²SCAN": 2.61}, "level_above_valence_band_eV": {"HSE06": 1.59, "DD-r²SCAN": 1.67, "HISS": 1.81, "r²SCAN": 1.22}, "distance_between_the_minima_u½Å": {"HSE06": 1.86, "DD-r²SCAN": 1.84, "HISS": 1.9, "r²SCAN": 1.76}, "longest_move_of_an_atom_Å": {"HSE06": 0.22, "DD-r²SCAN": 0.22, "HISS": 0.23, "r²SCAN": 0.21}, "part_of_each_relaxation_energy_from_ions_beyond_the_cell_eV": 0.09, "states": [{"charge": 1, "net_spin_μB": 0, "structure_in_HSE06": "One Sc lies 0.64 Å from a 4-fold site of Si, with 6 C at 2.07 to 2.70 Å and 3 Si at 2.68 to 2.69 Å. One C lies 0.75 Å from a 4-fold site of C, with 1 C at 1.25 Å, 1 Si at 1.82 Å and 1 Sc at 2.25 Å. Those two atoms are 2.25 Å apart. Of the host's other atoms, these have drawn apart: Si–C from 1.89 to 2.70 Å.", "relaxation_energy_eV": {"HSE06": 0.74, "DD-r²SCAN": 0.74, "HISS": 0.83, "r²SCAN": 0.66}, "phonon_energy_meV": {"HSE06": 38, "DD-r²SCAN": 38, "HISS": 39, "r²SCAN": 38}, "Huang_Rhys_factor": {"HSE06": 18.0, "DD-r²SCAN": 18.0, "HISS": 20.0, "r²SCAN": 16.0}}, {"charge": 0, "net_spin_μB": 1, "structure_in_HSE06": "One Sc lies 0.42 Å from a 4-fold site of Si, with 6 C at 2.09 to 2.61 Å. One C lies 0.79 Å from a 4-fold site of C, with 1 C at 1.29 Å, 1 Si at 1.75 Å and 1 Sc at 2.18 Å. Those two atoms are 2.18 Å apart. Of the host's other atoms, these have drawn apart: Si–C from 1.89 to 2.81 Å.", "relaxation_energy_eV": {"HSE06": 0.71, "DD-r²SCAN": 0.71, "HISS": 0.8, "r²SCAN": 0.63}, "phonon_energy_meV": {"HSE06": 45, "DD-r²SCAN": 45, "HISS": 47, "r²SCAN": 44}, "Huang_Rhys_factor": {"HSE06": 14.0, "DD-r²SCAN": 14.0, "HISS": 16.0, "r²SCAN": 13.0}}], "electron_capture": {"reaction": "Sc_Si–C_i(+1) + e⁻ → Sc_Si–C_i(0)", "centre": "attractive", "energy_released_eV": {"HSE06": 1.55, "DD-r²SCAN": 1.83, "HISS": 1.87, "r²SCAN": 1.39}, "barrier_rests_on_an_extended_curve_in": "HSE06, DD-r²SCAN, HISS and r²SCAN", "Marcus's_barrier_eV": {"HSE06": 0.24, "DD-r²SCAN": 0.42, "HISS": 0.34, "r²SCAN": 0.22}, "emitted_light_eV": {"HSE06": 0.85, "DD-r²SCAN": 1.12, "HISS": 1.07, "r²SCAN": 0.76}, "its_width_at_0_K_eV": {"HSE06": 0.39, "DD-r²SCAN": 0.4, "HISS": 0.42, "r²SCAN": 0.38}, "absorbed_light_that_frees_the_carrier_eV": {"HSE06": 2.29, "DD-r²SCAN": 2.57, "HISS": 2.7, "r²SCAN": 2.04}, "doubts_on_the_cross_section": "An attractive centre often captures much faster through its hydrogen-like states.", "direct_multiphonon_cross_section_at_300_K_cm²": {"HSE06": 6.8e-17, "DD-r²SCAN": 1.4e-18, "HISS": 5.8e-18, "r²SCAN": 1.5e-16}, "its_range_among_the_hybrids_in_decades": 1.7, "in_HSE06": {"coupling_eV_per_u½Å": 0.029, "coupling_taken_at": "Sc_Si–C_i(0)", "Sommerfeld_factor_at_300_K": 9.5, "coefficient_at_300_K_cm³_per_s": 1.3e-09, "cross_section_cm²": {"150 K": 4.9e-17, "450 K": 1.3e-16}, "its_activation_energy_near_300_K_eV": 0.03}}, "hole_capture": {"reaction": "Sc_Si–C_i(0) + h⁺ → Sc_Si–C_i(+1)", "centre": "neutral", "energy_released_eV": {"HSE06": 1.59, "DD-r²SCAN": 1.67, "HISS": 1.81, "r²SCAN": 1.22}, "barrier_rests_on_an_extended_curve_in": "HSE06 and DD-r²SCAN", "Marcus's_barrier_eV": {"HSE06": 0.26, "DD-r²SCAN": 0.31, "HISS": 0.3, "r²SCAN": 0.13}, "emitted_light_eV": {"HSE06": 0.85, "DD-r²SCAN": 0.93, "HISS": 0.98, "r²SCAN": 0.56}, "its_width_at_0_K_eV": {"HSE06": 0.45, "DD-r²SCAN": 0.45, "HISS": 0.48, "r²SCAN": 0.42}, "absorbed_light_that_frees_the_carrier_eV": {"HSE06": 2.29, "DD-r²SCAN": 2.39, "HISS": 2.61, "r²SCAN": 1.85}, "direct_multiphonon_cross_section_at_300_K_cm²": {"HSE06": 5.9e-18, "DD-r²SCAN": 2.1e-18, "HISS": 2.3e-18, "r²SCAN": 9.4e-17}, "its_range_among_the_hybrids_in_decades": 0.4, "in_HSE06": {"coupling_eV_per_u½Å": 0.013, "coupling_taken_at": "Sc_Si–C_i(+1)", "Sommerfeld_factor_at_300_K": 1.0, "coefficient_at_300_K_cm³_per_s": 5.4e-11, "cross_section_cm²": {"150 K": 4e-18, "450 K": 1.1e-17}, "its_activation_energy_near_300_K_eV": 0.03}}, "agreement_between_methods": {"the_level_lies": {"in the gap's upper half": "HSE06", "in the gap's lower half": "DD-r²SCAN, HISS and r²SCAN"}, "the_lower_barrier_on_the_curves_is": {"neither, within 0.05 eV or both too high": "HSE06", "the hole's": "DD-r²SCAN, HISS and r²SCAN"}, "the_electron's_capture_is": {"inverted": "HSE06, DD-r²SCAN, HISS and r²SCAN"}, "the_hole's_capture_is": {"inverted": "HSE06, DD-r²SCAN, HISS and r²SCAN"}, "range_of_λ_among_the_hybrids_as_percent_of_its_mean": 12}, "atoms_in_HSE06": {"orbital_that_takes_the_carrier": "By Löwdin's projections at x = 0.5 and one k-point, which can make like atoms differ, it has 33% on C2 (mostly p), 17% on C1 (mostly p), 16% on Sc1 (mostly d) and 6% on Si1 (mostly p), and 4% on the half of the atoms that is furthest from the defect.", "bonds_and_near_distances_that_change_most_Å_from_+1_to_0": ["C2–Sc1 2.704 → 2.342", "C6–Sc1 2.371 → 2.614", "C1–Sc1 2.248 → 2.176", "Si1–C1 1.824 → 1.754", "Si2–C5 1.873 → 1.827", "C1–C2 1.251 → 1.291"], "columns": "atom | place at x = 0, in Å from the defect's middle | move to x = 1, in Å | moments at x = 0 and 1, in μB | Bader charges likewise", "nearest_atoms": ["Sc1 | -0.28 -0.16 -1.08 | -0.03 -0.02 0.22 | 0.00 0.16 | 1.75 1.75", "C1 | 0.28 0.16 1.08 | 0.08 0.04 0.10 | 0.00 0.20 | -0.78 -0.97", "C2 | -0.72 -0.41 1.58 | -0.03 -0.01 -0.15 | 0.00 0.26 | -1.10 -1.37", "Si1 | 1.58 0.91 2.11 | 0.03 0.02 0.05 | 0.00 0.06 | 2.88 2.88", "C3 | 1.52 -1.19 -1.12 | -0.01 0.00 -0.02 | 0.00 0.01 | -2.70 -2.75", "C4 | -0.27 1.91 -1.12 | -0.01 -0.01 -0.02 | 0.00 0.01 | -2.70 -2.75", "C5 | -2.07 -1.20 -1.09 | -0.04 -0.02 -0.06 | 0.00 0.03 | -2.72 -2.78", "C6 | -0.28 -0.16 -3.45 | -0.01 0.00 -0.03 | 0.00 0.00 | -2.76 -2.81", "Si2 | -1.93 -1.11 -2.96 | 0.01 0.01 -0.01 | 0.00 0.01 | 2.82 2.85"]}, "curves_in_HSE06": {"columns": "x | Q in u½Å | the cell's energy in eV above its own minimum, of Sc_Si–C_i(+1) | of Sc_Si–C_i(0). Brackets mark a point that the curve leaves out, as one charge's electrons are changing their state there or before it, and a dash one that wasn't obtained.", "points": ["-1.86 | -3.46 | 2.646 | –", "-1.44 | -2.68 | 1.445 | –", "-0.99 | -1.84 | 0.629 | –", "-0.48 | -0.89 | 0.140 | (0.932)", "0.00 | 0.00 | 0.000 | 0.618", "0.25 | 0.47 | 0.037 | 0.376", "0.50 | 0.93 | 0.153 | 0.181", "0.75 | 1.40 | 0.353 | 0.049", "1.00 | 1.86 | 0.649 | 0.000", "1.43 | 2.67 | 1.417 | 0.177", "1.78 | 3.32 | (2.290) | 0.629", "2.13 | 3.97 | (3.230) | 1.426", "2.47 | 4.61 | – | 2.647"]}, "host_crystal": {"primitive_cell_Å": ["3.0779 0.0000 0.0000", "-1.5390 2.6655 0.0000", "0.0000 0.0000 10.0772"], "supercell_matrix": [[0, 4, 0], [2, -1, -1], [-5, -2, 0]], "nearest_image_Å": 12.3, "means_over_directions_in_r²SCAN": {"optical_permittivity": 6.64, "static_permittivity": 10.0, "mean_longitudinal_optical_phonon_meV": 121}, "masses_of_one_band_and_valley_in_HSE06": {"electron": {"density_of_states": 0.35, "harmonic_mean": 0.34}, "hole": {"density_of_states": 1.6, "harmonic_mean": 0.68}}}, "notes_on_the_results": {"notes_with_values_in_HSE06_unless_they_name_another_method": ["At the other charge's structure Sc_Si–C_i(0) has a lower electronic state than the one whose values are given: by 0.13 eV in HISS (net spin 1 μB)."]}, "run_times": ["HSE06 relaxation and search for lower electronic states in our DFT code, 3 runs (161 atoms): 20 to 45 s each on one H100.", "HSE06 in our DFT code: both charges' relaxations, the points of both curves, and the searches for lower electronic states (161 atoms): 217 s on one H100.", "HSE06 relaxation of the perfect supercell, and band edges in the primitive cell, in our DFT code (160 atoms): 12 s on one H200.", "HSE06 electron–phonon couplings with the band edges in our DFT code (161 atoms): 108 s on one H100.", "DD-r²SCAN in our DFT code: both charges' relaxations, the points of both curves, and the searches for lower electronic states (161 atoms): 286 s on one H100.", "DD-r²SCAN relaxation of the perfect supercell, and band edges in the primitive cell, in our DFT code (160 atoms): 15 s on one H100.", "HISS in our DFT code: both charges' relaxations, the points of both curves, and the searches for lower electronic states (161 atoms): 256 s on one H100.", "HISS relaxation of the perfect supercell, and band edges in the primitive cell, in our DFT code (160 atoms): 33 s on one H200.", "r²SCAN in our DFT code: both charges' relaxations, the points of both curves, and the searches for lower electronic states (161 atoms): 979 s on 32 vCPUs (AMD EPYC 9755).", "r²SCAN relaxation of the perfect supercell, and band edges in the primitive cell, in our DFT code (160 atoms): 17 s on 32 vCPUs (AMD EPYC)."]}